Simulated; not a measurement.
{"formula": "Y3GaO6", "space_group": "Cmc2_1", "property": "Seebeck coefficient against doping and temperature", "of": {"carriers": "holes"}, "method": {"name": "Boltzmann equation at a constant relaxation time, on r²SCAN's bands with spin–orbit coupling", "program": "The DFT code and BoltzTraP2 26.3.1", "known_error": "In our only tests with gaps over 1 eV in r²SCAN, on three oxides and TiCoSb, whose gaps reach 2.2 eV, it fell short of all 14 measured coefficients, typically by a third."}, "notes": ["BoltzTraP2 interpolated the bands from 131 k-points that symmetry leaves distinct, and misses further points near the edges by about 1 meV.", "Each mass is that of one parabolic band with as many holes and the same conductivity or Seebeck coefficient.", "While one sign of carrier conducts, the coefficient depends on how the relaxation time changes with energy, and not on its length. The second set of values has scattering in proportion to the density of states, which in doped crystals missed measurements by more, nearly always falling short, and sometimes had the wrong sign.", "Doping only moves the Fermi level in the static crystal's bands, which is crude at 10²¹ per cm³. Phonon drag and polarons are left out, and whether the crystal can be so doped or so heated isn't calculated.", "The remaining notes are on the crystal's structure and ground state.", "The gap in r²SCAN is typically 20 to 30% too narrow, by our tests."], "caution": "Some of these results are doubtful; see the notes after them.", "structure": {"cell": {"a": 8.845, "b": 11.095, "c": 5.403}, "sites": [["Y", "4a", 0, 0.1023, 0], ["Y", "8b", 0.1933, 0.3946, 0.0467], ["Ga", "4a", 0, 0.3068, 0.5786], ["O", "4a", 0, 0.2849, 0.2421], ["O", "4a", 0, 0.4601, 0.7219], ["O", "8b", 0.1575, 0.2361, 0.7565], ["O", "8b", 0.1604, 0.0167, 0.2742]], "relaxed_in": "r²SCAN", "starting_structure": "a calculated one from the Materials Project"}, "values": {"net_doping_per_cm3": [1e+18, 1e+19, 1e+20, 1e+21], "seebeck_coefficient_microvolt_per_K": {"300 K": [667, 469, 271, 80], "600 K": [727, 529, 330, 136], "900 K": [772, 574, 376, 184]}, "seebeck_coefficient_with_scattering_by_density_of_states_microvolt_per_K": {"300 K": [644, 447, 254, 83], "600 K": [708, 510, 312, 111], "900 K": [740, 541, 343, 142]}, "seebeck_coefficient_by_axis_microvolt_per_K": {"a": {"300 K": [642, 444, 246, 65], "600 K": [781, 583, 390, 241], "900 K": [874, 676, 479, 294]}, "b": {"300 K": [650, 451, 252, 37], "600 K": [716, 518, 320, 146], "900 K": [811, 613, 417, 244]}, "c": {"300 K": [670, 472, 274, 83], "600 K": [725, 526, 328, 129], "900 K": [761, 563, 364, 167]}}, "conductivity_over_relaxation_time_1e18_per_ohm_m_s": {"300 K": [0.013, 0.13, 1.2, 11], "600 K": [0.01, 0.1, 1.0, 8.9], "900 K": [0.0078, 0.078, 0.77, 6.8]}, "conductivity_over_relaxation_time_by_axis_1e18_per_ohm_m_s": {"a": {"300 K": [0.0018, 0.018, 0.17, 1.1], "600 K": [0.0015, 0.015, 0.15, 1.5], "900 K": [0.0017, 0.017, 0.17, 1.8]}, "b": {"300 K": [0.0028, 0.028, 0.27, 1.8], "600 K": [0.0019, 0.019, 0.19, 1.4], "900 K": [0.0015, 0.015, 0.15, 1.4]}, "c": {"300 K": [0.033, 0.33, 3.3, 30], "600 K": [0.028, 0.28, 2.7, 24], "900 K": [0.02, 0.2, 2.0, 17]}}, "fermi_level_below_the_valence_band_top_eV": {"300 K": [-0.14, -0.08, -0.02, 0.08], "600 K": [-0.33, -0.22, -0.09, 0.05], "900 K": [-0.55, -0.37, -0.19, 0.0]}, "conductivity_mass_in_electron_masses": {"300 K": [2.2, 2.2, 2.3, 2.6], "600 K": [2.7, 2.7, 2.8, 3.2], "900 K": [3.6, 3.6, 3.7, 4.2]}, "seebeck_mass_in_electron_masses": {"300 K": [3.8, 3.8, 3.8, 2.8], "600 K": [3.1, 3.0, 3.0, 2.7], "900 K": [2.9, 2.9, 2.9, 2.8]}, "highest_power_factor_over_relaxation_time_1e10_W_per_m_K2_s": {"300 K": 12, "600 K": 18, "900 K": 23}, "doping_at_that_power_factor_per_cm3": {"300 K": 3e+20, "600 K": 6e+20, "900 K": 1e+21}, "seebeck_coefficient_at_that_power_factor_microvolt_per_K": {"300 K": 174, "600 K": 183, "900 K": 184}, "gap_of_these_bands_eV": 4.42}, "ground_state": {"method": "r²SCAN", "program": "dft", "energy_above_hull_meV_per_atom": 1, "magnetic_order": "none"}, "notes_on_the_results": {"notes": ["The bands have a gap of 4.43 eV, against a gap of 4.43 eV without spin–orbit coupling.", "Within 0.3 eV of their top, the valence bands have maxima at the zone-boundary point k = (0, 1, 0) (one valley), at the zone-boundary point k = (0, 1, 0) (one valley, 0.19 eV lower), at the zone-boundary point k = (0, 1, 0) (one valley, 0.21 eV lower), at a point near k = (0, 0.77, 0.38) (one valley, with one spin, 0.23 eV lower) and further off at other points. Here k is in the reciprocal axes of the conventional cell. Valleys with a barrier of under 15 meV between them count as one. Where the coupling parts the spins, a valley that is named for a point may lie beside it.", "The values without an axis are for grains of all orientations side by side. It can conduct under 5% as well along a as it does at best, so the coefficient there is of little use.", "The highest power factor is sought among the dopings of 10¹⁷ to 10²¹ per cm³ that give the coefficient the carriers' own sign, and leave the Fermi level within 0.5 eV of the gap. At 900 K it is still rising at one of those limits."]}, "run_times": {"this_property": ["r²SCAN+SOC single point with band energies, 3 runs (20 atoms, 48 k-points): from 93 s (bands at 39 k-points) to 2.2 min (bands at 111 k-points) on 16 vCPUs, summing to 5.6 min.", "BoltzTraP2, band interpolation and Boltzmann transport (20 atoms, 30 bands, 131 irreducible k-points): 10 s on 4 vCPUs (AMD EPYC).", "BoltzTraP2, band interpolation and search for valleys (20 atoms, 30 bands, 131 irreducible k-points): 4 s on 4 vCPUs (AMD EPYC).", "Together these used 91 vCPU-minutes."]}}